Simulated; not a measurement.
{"formula": "NaBa3RuIrO9", "space_group": "P6_3mc", "property": "relaxed structure and formation energy", "method": {"name": "r²SCAN", "program": "dft", "known_error": "On oxides and halides in our tests, it missed measured formation enthalpies by 0.07 eV per atom and volumes by 1% on average. Its competing phases and elements may have used any of our builds. Put on one zero, their energies agreed within 0.13 meV per atom in nine of ten, but about one magnetic run in fifty ended in another state."}, "notes": ["A learned potential took the relaxation's first steps, and DFT finished it. No distortion of lower symmetry was looked for, except any that an order of spins or orbitals brings, so the crystal may be unstable against one.", "The values with spin–orbit coupling rest on a further run, with no atom moved and the spins started along c. All the others leave it out.", "The hull is built from a list of measured and predicted phases of these elements, in the same method. Most of those were relaxed by a learned potential and then loosely by DFT, which in a few left the potential's cell as it was.", "In our tests the cohesive energies of 22 transition metals missed by 0.4 eV per atom on average, and a compound carries its elements' errors in proportion.", "A label such as Ba1 counts that element's sites, in the structure's order.", "Our list of phases has no other structure of this formula, so none was compared.", "The relaxed crystal is itself among the listed phases, one from the Materials Project.", "The magnetic orders were compared without spin–orbit coupling, which is strong on Ru and Ir, and can change which is lowest.", "r²SCAN can choose the wrong magnetic order, or give one to a crystal that really has none."], "caution": "Some of these results are doubtful; see the notes after them.", "structure": {"cell": {"a": 5.878, "c": 14.514}, "sites": [["Na", "2a", 0, 0, 0], ["Ba", "2a", 0, 0, 0.2477], ["Ba", "2b", "1/3", "2/3", 0.0886], ["Ba", "2b", "1/3", "2/3", 0.4129], ["Ru", "2b", "1/3", "2/3", 0.6546], ["Ir", "2b", "1/3", "2/3", 0.8425], ["O", "6c", 0.1777, 0.8223, 0.5887], ["O", "6c", 0.1784, 0.8216, 0.9117], ["O", "6c", 0.4833, 0.5167, 0.7521]], "relaxed_in": "r²SCAN", "before_relaxation": {"source": "a calculated one from the Materials Project", "space_group": "P6_3mc", "cell": {"a": 5.977, "c": 14.488}, "sites": [["Na", "2a", 0, 0, 0], ["Ba", "2a", 0, 0, 0.2504], ["Ba", "2b", "1/3", "2/3", 0.0876], ["Ba", "2b", "1/3", "2/3", 0.4107], ["Ru", "2b", "1/3", "2/3", 0.661], ["Ir", "2b", "1/3", "2/3", 0.835], ["O", "6c", 0.1798, 0.8202, 0.5914], ["O", "6c", 0.1802, 0.8198, 0.9089], ["O", "6c", 0.4919, 0.5081, 0.7515]]}}, "values": {"formation_energy_eV_per_atom": -2.064, "energy_above_hull_meV_per_atom": 0, "cohesive_energy_eV_per_atom": 5.14, "band_gap_eV": 0.65, "gap_is_direct": true, "least_direct_gap_eV": 0.65, "density_g_per_cm3": 6.67, "volume_Å3_per_atom": 14.48, "magnetic_order": "ferrimagnetic", "kind_of_order_is_decided_in_this_method": true, "net_moment_μB_per_formula_unit": 0.0, "formation_energy_with_spin_orbit_eV_per_atom": -2.068, "band_gap_with_spin_orbit_eV": 0.59, "dimensions_of_bonding": 3, "is_polar": true, "nearest_neighbours_Å": {"Ru–O": 1.85, "Ir–O": 1.87, "Na–O": 2.22, "Ba–O": 2.93}, "neighbours": {"Na": "6 O at 2.22 Å [NaO₆ octahedron]", "Ba1 and Ba3": "12 O at 2.93 to 3.00 Å", "Ba2": "12 O (6 at 2.94, 3 at 3.01 and 3 at 3.02 Å) [BaO₁₂ cuboctahedron]", "Ru": "6 O (3 at 1.85 and 3 at 2.08 Å) [RuO₆ octahedron, uneven bonds, angles 79 to 96°]", "Ir": "6 O (3 at 1.87 and 3 at 2.01 Å) [IrO₆ octahedron, angles 82 to 94°]", "O1": "1 Ru at 1.85 Å, 1 Na at 2.22 Å and 4 Ba (1 at 2.93, 2 at 2.94 and 1 at 3.00 Å)", "O2": "1 Ir at 1.87 Å, 1 Na at 2.22 Å and 4 Ba (2 at 2.94, 1 at 2.99 and 1 at 3.01 Å)", "O3": "1 Ir at 2.01 Å, 1 Ru at 2.08 Å (Ir–O–Ru 83°) and 4 Ba (2 at 2.94, 1 at 2.99 and 1 at 3.02 Å)"}, "shortest_distances_of_other_pairs_Å": {"Ru–Ir": 2.73, "Ba–Ru": 3.51, "Ba–Ir": 3.54, "Na–Ba": 3.6}, "lowest_mixture_of_other_formulas": [{"formula": "NaBa4Ru3O12", "space_group": "P6_3mc", "share_of_atoms": 0.444, "formation_energy_eV_per_atom": -2.14, "structure_is_from": "the Materials Project"}, {"formula": "NaBa3Ir2O9", "space_group": "P6_3/mmc", "share_of_atoms": 0.333, "formation_energy_eV_per_atom": -1.969, "structure_is_from": "the Materials Project"}, {"formula": "NaBa2IrO6", "space_group": "Fm-3m", "share_of_atoms": 0.222, "formation_energy_eV_per_atom": -1.982, "structure_is_from": "Alexandria"}], "energy_above_that_mixture_meV_per_atom": -16}, "notes_on_the_results": {"notes": ["Through its 6 O, Na shares faces with 8 Ba, and corners with 3 Ru and 3 Ir. Through its 12 O, Ba1 shares faces with 2 Na, 6 Ba, 3 Ru and 3 Ir, and corners with 12 Ba. Through its 12 O, Ba2 shares faces with 3 Na, 7 Ba, 3 Ru and 1 Ir, and corners with 9 Ba and 3 Ir. Through its 12 O, Ba3 shares faces with 3 Na, 7 Ba, 1 Ru and 3 Ir, and corners with 9 Ba and 3 Ru. Through its 6 O, Ru shares faces with 7 Ba and 1 Ir, and corners with 3 Na and 3 Ba. Through its 6 O, Ir shares faces with 7 Ba and 1 Ru, and corners with 3 Na and 3 Ba.", "The formation energy is relative to bcc Na, bcc Ba, hcp Ru, fcc Ir and O₂ molecules.", "The band gap is direct, at M. Both edges of the gap belong to the spin of the positive moments.", "Without a U, the gap in r²SCAN of a compound with moments on an open d shell can be several times too narrow."]}, "run_times": {"relaxation_and_ground_state": ["The learned potential PET-MAD, first guess at the structure, which DFT may not use (30 atoms): 19 s on 4 vCPUs (AMD EPYC).", "r²SCAN single point, 4 runs (30 atoms): from 14 s (50 k-points, light settings) to 24 s (50 k-points, spin-polarised, light settings) on 4 vCPUs (AMD EPYC), summing to 80 s.", "r²SCAN single point, 11 runs (spin-polarised): from 8 s (30 atoms, 50 k-points, light settings) to 43 s (30 atoms, 147 k-points) on 16 vCPUs, summing to 4.6 min.", "r²SCAN relaxation (30 atoms, 50 k-points, spin-polarised, 10 steps): 1.9 min on 16 vCPUs (AMD EPYC).", "r²SCAN relaxation (30 atoms, 50 k-points, spin-polarised, 6 steps): 25 s on 16 vCPUs (Intel Xeon).", "r²SCAN single point with band energies, 4 runs (30 atoms, spin-polarised): from 26 s (147 k-points, bands at 17 k-points) to 62 s (147 k-points, bands at 46 k-points) on 16 vCPUs, summing to 2.4 min.", "r²SCAN+SOC single point with band energies (30 atoms, 50 k-points, bands at 8 k-points): 50 s on 16 vCPUs (Intel Xeon).", "Together these used 2.8 vCPU-hours."]}}